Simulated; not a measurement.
{"formula": "Cs3AuTe2", "space_group": "R-3c", "property": "relaxed structure and formation energy", "method": {"name": "r²SCAN+rVV10", "program": "our DFT code"}, "notes": ["A learned potential took the relaxation's first steps, and DFT finished it. No distortion of lower symmetry was looked for, except any that an order of spins or orbitals brings, so the crystal may be unstable against one.", "The values with spin–orbit coupling rest on a further run, with no atom moved. All the others leave it out. In our tests on six compounds, our DFT code and VASP differed by 0.01 eV per atom on average in the coupling's effect on the formation energy.", "The hull is built from a list of measured and predicted phases of these elements, in the same method. Most of those were relaxed by a learned potential and then loosely by DFT, which in a few left the potential's cell as it was.", "In our tests the cohesive energies of 22 transition metals missed by 0.4 eV per atom on average, and a compound carries its elements' errors in proportion.", "The formation energy is relative to bcc Cs, fcc Au and trigonal Te.", "The gap in r²SCAN+rVV10 is typically 20 to 30% too narrow, by our tests.", "With spin–orbit coupling a gap in r²SCAN+rVV10 is usually too narrow, so it needn't be nearer the real one than the gap without."], "values": {"formation_energy_eV_per_atom": -1.023, "energy_above_hull_meV_per_atom": 0, "cohesive_energy_eV_per_atom": 2.88, "band_gap_eV": 2.25, "gap_is_direct": true, "least_direct_gap_eV": 2.25, "density_g_per_cm3": 4.65, "volume_Å3_per_atom": 50.66, "magnetic_order": "none", "formation_energy_with_spin_orbit_eV_per_atom": -1.013, "band_gap_with_spin_orbit_eV": 2.04, "least_direct_gap_with_spin_orbit_eV": 2.04, "dimensions_of_bonding": 3, "is_polar": false, "nearest_neighbours_Å": {"Au–Te": 2.6, "Cs–Te": 3.78}, "neighbours": {"Cs": "4 Te (2 at 3.78 and 2 at 3.85 Å) [CsTe₄, with angles of 73, 107, 113 and 127°]", "Au": "2 Te at 2.60 Å (180° apart)", "Te": "1 Au at 2.60 Å and 6 Cs (3 at 3.78 and 3 at 3.85 Å)"}, "lowest_mixture_of_other_formulas": [{"formula": "Cs2Te", "space_group": "Pnma", "share_of_atoms": 0.5, "formation_energy_eV_per_atom": -1.257, "structure_is_from": "the Materials Project"}, {"formula": "CsAuTe", "space_group": "Pmma", "share_of_atoms": 0.5, "formation_energy_eV_per_atom": -0.791, "structure_is_from": "the Materials Project"}], "energy_above_that_mixture_meV_per_atom": 0}, "structure": {"cell": {"a": 10.362, "c": 19.61}, "sites": [["Cs", "18e", 0.2979, 0, 0.25], ["Au", "6b", 0, 0, 0], ["Te", "12c", 0, 0, 0.1325]], "relaxed_in": "r²SCAN+rVV10", "before_relaxation": {"source": "a guess, made by putting other elements into another crystal's structure, and relaxing or resizing it with learned potentials", "space_group": "R-3c", "cell": {"a": 10.513, "c": 19.669}, "sites": [["Cs", "18e", 0.3002, 0, 0.25], ["Au", "6b", 0, 0, 0], ["Te", "12c", 0, 0, 0.1329]]}}, "notes_on_the_results": {"notes": ["Another structure of this formula, one from Alexandria in space group P2_1/c, lies 5 meV per atom above the crystal, which counts as a tie, and its volume is about 4% smaller.", "The relaxed crystal is itself among the listed phases, one built by analogy with a form of Rb₃AuTe₂.", "No moments survive from a start with parallel spins.", "The band gap is direct, at Γ."], "on_the_method": {"known_error": "On compounds with a large volume per atom in our tests, it missed measured formation enthalpies by 0.06 eV per atom and volumes by 1.7% on average. Its competing phases and elements may have used any of our builds. Put on one zero, their energies agreed within 0.13 meV per atom in nine of ten, but about one magnetic run in fifty ended in another state."}}, "run_times": {"relaxation_and_ground_state": ["The learned potential PET-MAD, first guess at the structure, which DFT may not use (12 atoms): 11 s on 4 vCPUs (AMD EPYC).", "Our DFT code, r²SCAN+rVV10 single point, 2 runs (12 atoms): 9 s (16 k-points) and 27 s (3×3×3 k-mesh, spin-polarised) on 4 vCPUs.", "Our DFT code, r²SCAN+rVV10 relaxation, 2 runs (12 atoms): 8 s (80 k-points, 2 steps) and 11 s (3×3×3 k-mesh, 6 steps) on 16 vCPUs (AMD EPYC).", "Our DFT code, r²SCAN+rVV10 single point with band energies (12 atoms, 3×3×3 k-mesh, bands at 24 k-points): 8 s on 16 vCPUs (Intel Xeon).", "Our DFT code, r²SCAN+rVV10 single point with band energies (12 atoms, 3×3×3 k-mesh, bands at 3 k-points): 15 s on 4 vCPUs (AMD EPYC).", "Our DFT code, r²SCAN+rVV10+SOC single point with band energies, 2 runs (12 atoms, 16 k-points): 13 s (bands at 7 k-points) and 15 s (with a search for the band edges over many further k-points) on 16 vCPUs (AMD EPYC).", "Together these used 19 vCPU-minutes."]}}